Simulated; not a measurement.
{"formula": "MgZrN2", "space_group": "R-3m", "property": "point defect", "of": {"defect": "Al on Zr's site"}, "method": {"name": "HSE06 supercell at one k-point, with the atoms held where r²SCAN left them after a search in PBEsol, and corrected for its size", "program": "VASP 6.6.1, with our DFT code for the band gap and the permittivities, and pydefect 0.10.1 for the correction"}, "notes": ["Charges from +1 to −1 were calculated, in a supercell of 60 atoms whose images lie 9.6 Å apart. There, at one mean-value k-point, away from Γ, VASP relaxed nine defect structures with PBEsol, and then, with r²SCAN, the best at each charge that the defect held. A relaxation stops, often at its first step in the second functional, once it is predicted to gain under 4 meV more in the first or 8 meV in the second, and that gain is counted. One that runs out of steps may have up to 50 meV left. The size correction (after Kumagai and Oba) uses a static permittivity of 24 to 62 by axis.", "Only the nearest neighbours are listed, so longer bonds may be left out.", "A shallow level's depth isn't the hybrid's own, since the model takes its mass and permittivity from the study in r²SCAN.", "The remaining notes are on the crystal's structure and ground state.", "The gap in r²SCAN is typically 20 to 30% too narrow, by our tests."], "caution": "Some of these results are doubtful; see the notes after them.", "values": {"host_band_gap_eV": 2.04, "stable_charges": [0, -1], "transition_levels": [{"charges": "0/-1", "above_valence_band_eV": 0.0, "below_conduction_band_eV": 2.04, "kind": "shallow acceptor"}]}, "structure": {"cell": {"a": 3.214, "c": 15.383}, "sites": [["Mg", "3a", 0, 0, 0], ["Zr", "3b", 0, 0, 0.5], ["N", "6c", 0, 0, 0.2461]], "relaxed_in": "r²SCAN", "starting_structure": "a calculated one from the Alexandria database"}, "ground_state": {"method": "r²SCAN", "program": "our DFT code", "energy_above_hull_meV_per_atom": 11, "magnetic_order": "none"}, "notes_on_the_results": {"notes": ["VASP then ran HSE06 on three of the defect's structures and on the perfect cell, with the atoms held. Those are the states that were stable in r²SCAN or might become so, and the hybrid hasn't tested any other charge. The valence-band top is the perfect cell's highest level, moved by r²SCAN's step from its k-point to the true top, and the gap of 2.0 eV is HSE06's by our DFT code.", "As the Fermi level rises through the gap, the defect's charge goes from 0 to −1. (0/−1) is shallow: no deeper state of its hole was found, and a hydrogen-like model with a calculated band mass of 0.72 free-electron masses binds it by under 0.01 eV. No positive state was found to be stable in the gap (though the crossing (+1/−1) lies only 0.05 eV inside the valence band).", "Counting from the valence-band top, the study from r²SCAN's energies, in the same gap, has (0/−1) shallow, under 0.01 eV from the valence-band top by a hydrogen-like model.", "At a charge of −1, it has 6 N at 2.16 Å, where Zr had 6 N at 2.22 Å.", "In HSE06 some of the charge is in a band at a charge of 0, so that state is left out.", "These further numbers aren't settled. A state at a charge of 0 isn't counted, since some of the charge is in a band. If it is counted, then by HSE06's own states, at +1, 0 and −1, (0/−1) lies 0.12 eV above the valence-band top. The energy of so spread a hole depends on the cell. At its one k-point, the perfect crystal's highest filled level lies 0.17 eV below the valence-band top, and the hole gains up to 0.19 eV by exchange with itself.", "The remaining notes are on the crystal's structure and ground state.", "The crystal lies 11 meV per atom above another structure of this formula, one from the Materials Project in space group I4_1/amd."], "on_the_method": {"known_error": "Only two deep acceptors' levels were checked, which were 0.06 and 0.13 eV deeper than measured."}}, "run_times": {"this_property": ["Our DFT code, r²SCAN single point (4 atoms, 196 k-points): 5 s on 4 vCPUs (AMD EPYC).", "Our DFT code, HSE06 single point with band energies (4 atoms, 432 k-points, bands at 2 k-points): 21 s on 16 vCPUs (AMD EPYC).", "Our DFT code, r²SCAN single point with band energies (4 atoms, 500 k-points, bands at 4 k-points): 5 s on 4 vCPUs (AMD EPYC).", "Our DFT code, r²SCAN DFPT Γ-point phonons, permittivity and Born charges with their ground state (4 atoms, 338 k-points, further k-points of its own for the field's response): 26 s on 4 vCPUs (AMD EPYC).", "pydefect, finite-size charge corrections, 11 runs: 2 s each on 4 vCPUs, summing to 22 s.", "Its runs, timed or not, include those on the perfect crystal, and the semilocal search for the defect's structures."]}}